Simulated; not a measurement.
{"formula": "Ti3Ru4Al", "space_group": "Pmmm", "property": "plasma frequency and Fermi velocity", "method": {"name": "r²SCAN", "program": "The DFT code and BoltzTraP2 26.3.1", "known_error": "In our tests on 28 metals, its plasma frequencies missed the measured ones by 13% in the median and were mostly too high, most of all in the magnets Fe and FeSn, at 1.7 and 2.6 times the measured."}, "notes": ["BoltzTraP2 interpolated the bands from 315 irreducible k-points. The sums over the Fermi surface are at 300 K, without spin–orbit coupling. The plasma frequency is Drude's, unscreened. All electrons are taken to have one mean free path λ, which isn't calculated. Correlations that make electrons heavier are left out."], "values": {"plasma_frequency_eV": 4.23, "rms_fermi_velocity_1e5_m_per_s": 5.85, "resistivity_times_mean_free_path_1e-16_ohm_m2": 16.9, "lowest_plasma_frequency_eV": 3.38, "highest_plasma_frequency_eV": 5.12, "resistivity_times_mean_free_path_along_best_axis_1e-16_ohm_m2": 12.2, "resistivity_times_mean_free_path_along_worst_axis_1e-16_ohm_m2": 25.1}, "structure": {"cell": {"a": 3.055, "b": 4.293, "c": 8.61}, "sites": [["Ti", "1a", 0, 0, 0], ["Ti", "2r", 0, 0.5, 0.2573], ["Ru", "1f", 0.5, 0.5, 0], ["Ru", "1h", 0.5, 0.5, 0.5], ["Ru", "2s", 0.5, 0, 0.2488], ["Al", "1c", 0, 0, 0.5]], "relaxed_in": "r²SCAN", "starting_structure": "a calculated one from the Alexandria database"}, "ground_state": {"method": "r²SCAN", "program": "dft", "energy_above_hull_meV_per_atom": 15, "magnetic_order": "none"}, "notes_on_the_results": {"notes": ["The plasma frequency is 5.12 eV along a, 4.02 along b and 3.38 along c, with a root mean square of 4.23. On their own k-mesh, these sums have 0.28 states per eV and atom at the Fermi level.", "The resistivity times λ is 12.2 × 10⁻¹⁶ Ω m² along a, 17.9 along b and 25.1 along c, with a harmonic mean of 16.9.", "The remaining notes are on the crystal's structure and ground state.", "The crystal lies 15 meV per atom above another structure of this formula, one built by analogy with a form of Ru₄AlSi₃, in space group I4/mmm."]}, "run_times": {"this_property": ["r²SCAN single point with band energies (8 atoms, 420 k-points, bands at 120 k-points): 17 s on 4 vCPUs (AMD EPYC).", "r²SCAN single point with band energies, 2 runs (8 atoms, 420 k-points): 8 s (bands at 315 k-points) and 12 s (bands at 320 k-points) on 16 vCPUs (AMD EPYC).", "BoltzTraP2, band interpolation and Boltzmann transport, 2 runs (8 atoms, 7 bands): 5 s (120 irreducible k-points) and 6 s (315 irreducible k-points) on 4 vCPUs (AMD EPYC).", "Together these used 7.2 vCPU-minutes."]}}